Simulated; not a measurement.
{"subject": "A step of wet etching: the Si–O bond of Si(CH(CH₃)₂)(OH)₂–OSiH₃, attacked in water by HF with H₃O⁺, with 3 further water molecules", "context": "The cluster is a free molecule that stands for one site of a low-k film or a silane's monolayer, with no lattice to hold it. The etchant is met in acidified HF. Clusters and etchants are crossed systematically, so this needn't be a workable etch, and one step's rate isn't a film's etch rate.", "cluster_smiles": "CC(C)[Si:1](O)(O)[O:2][SiH3]", "etchant_smiles": "[FH:3].[OH3+]", "numbered_atoms": "1 is the centre, 2 leaves it, and 3 or an atom like it attacks. Protons on N, O, S and halogens are free to move, so the names are of the starting forms.", "total_charge": 1, "method": {"search": "A learned potential (OrbMol-v2), with a correction for the solvent that we fitted to DFT, searched at random for the complexes, intermediates and saddles, with protons passing directly or by way of the other molecules. It kept only paths on which the named etchant breaks the named bond, though a water may bind the centre too, and which leave the cluster's other bonds whole. So an attack by another of the molecules, on another bond or on a capping group may be faster. Most of that search ran on a quicker network that we taught to copy the potential, which then refined the lowest. All structures are closed shells, so no path by way of radicals, or of the solid's own electrons and holes, was searched.", "structures_and_vibrations": "B3LYP-D4 in PySCF, in a C-PCM continuum of water with SMD's radii (but at least 2 Å for metals), then converged the lowest candidates, followed each saddle downhill to both its ends by relaxations in short steps, and gave the vibrations, by differences of its forces. Its basis is def2-SVP on H to F, and def2-TZVP on heavier atoms without the main groups' f functions, with diffuse functions on N, chalcogens and halogens. Every structure, vibration and energy here is from DFT or beyond. ", "energies": "Final energies are single points by PySCF, in the def2-TZVPD basis with density fitting, in SMD's continuum of water at 25 °C, with SMD18's radii for Br and I and at least 2 Å for each metal. Elements past Kr have def2's scalar-relativistic core potentials, and there is no other relativity, no spin–orbit coupling and no counterpoise correction. The second continuum is C-PCM, with 1.2 times the van der Waals radii (1.32 Å for H, and at least 2.4 Å for metals) and no surface tensions. The values in a vacuum are on the same structures. There most ions with two or more negative charges don't bind their last electrons, which only the basis holds in. CCSD(T) is a composite estimate of its basis limit in a vacuum, with ωB97M-V's solvation energy added: Hartree–Fock in quadruple zeta, MP2's correlation extrapolated from triple and quadruple zeta (both by PySCF), and Psi4's DLPNO-CCSD(T) less its local MP2 in triple zeta, with its normal cut-offs, but for a tight one on pairs and looser ones on triples. The bases are jun-cc-pV(n+d)Z for H, B to F and Al to Cl, cc-pwCVnZ for the d block, and aug-cc-pwCVnZ less its highest diffuse shell for the heavier p block, with core potentials from Cu on. The d block's outer cores and the heavier p block's d shells are correlated, and other cores are frozen. On 14 small reactions of ours, the local approximation was 0.014 eV (0.6% of their mean size) from canonical CCSD(T) on average, and at most 0.04 eV (3%), and bound every complex a little too weakly.", "charges_and_bond_orders": "Charges, Wiberg's bond orders (both in intrinsic atomic orbitals) and frontier levels are ωB97M-V's in SMD. Atoms are numbered by their lines in that point's own structure, and angles are in degrees.", "free_energies": "A free energy adds to each method's energy the zero-point and thermal terms of a rigid rotor and harmonic oscillator, with Grimme's free-rotor entropy for soft modes, at 1 mol/L. Each state is the lowest arrangement that was found for it, with no symmetry number or entropy of conformers, so values are for one bond. Changes of conformer and of hydrogen bonds, the moves of protons away from an intermediate's centre or within the reactants' and products' complexes, and a metal's uptake of water are all taken to be fast.", "barriers_and_rates": "The barrier is the largest rise in free energy along the path, from the separate reactants, their complex, or any intermediate that is reached before that rise's top. B3LYP-D4, with estimated thermal terms, judges which minima off the path are so reached. But where such a minimum seemed deep enough to raise the barrier, and its way in lay within about 30 kJ/mol of that top, ωB97M-V at 25 °C settles it for all methods. Every method's barrier is along the path that is lowest by ωB97M-V, which needn't be its own lowest. Rates are Eyring's, with no tunnelling or recrossing. The continuum is that of pure water at 25 °C at every temperature, which is a rough stand-in for a hot or concentrated bath, and its own entropy is counted in the energy. Bringing molecules together costs a gas's entropy here, so a barrier from the separate reactants probably grows too fast with temperature, by roughly 15 kJ/mol in 100 K, and these rates give no reliable activation energy."}, "known_errors": "These calculations missed their check against measurements, in every method. On 31 measured rates of molecules in water, ωB97M-V's barriers are 13 kJ/mol (17%) off on average, which is over a hundredfold in rate. It orders 49 of 53 clearly different pairs of molecules' rates rightly, but its differences are about as far off as the measured ones are large. Against 19 etch rates of Si, Ge and their compounds, each taken as one site's barrier, it's 27 kJ/mol (30%) off, and orders only 16 of 21 clear pairs rightly, so it doesn't predict selectivities. Its 22 activation energies are 30 kJ/mol (51%) too low on average. No molecule tested an oxidation, fluoride's attack on Si, or any bond of Si or Ge but Si–O, and nothing tested HfO₂, ZrO₂, a low-k film or any III–V compound but AlN. For Si–O bonds, ωB97M-V's barriers are 13 kJ/mol (19%) too high on average for four methylsiloxanes with H₃O⁺ and OH⁻, but 30 (30%) too low against six etch rates of silica. In our own tests, three new searches in place of the one, with an earlier and less thorough way of following them up, moved 102 barriers by 4 kJ/mol (6%) on average, 13 of them by over 10, and by at most 26. Converging and vibrating the structures again in a triple-zeta basis on every atom moved 21 smaller cases' barriers by 1.2 kJ/mol (1.4%) on average, and by at most 4. The forces leave out the grid's response. Adding it, on a finer grid, moved 34 structures' free energies by 0.3 kJ/mol on average (0.4% of a typical barrier), and by at most 3.", "separate_reactants": {"about": "The zero of every level is the cluster alone at 1 mol/L, and the etchant together with its waters at 1 mol/L, each in the continuum. That leaves out the coming together of HF and H₃O⁺ from a dilute bath, whose free energy is +21 kJ/mol by ωB97M-V at 1 mol/L, from three waters round each.", "cluster": {"centre": "Si4", "centre's_charge": 1.84, "centre's_neighbours": [{"atoms": "Si4–O7", "group": "O(Si), which leaves", "length_ang": 1.638, "bond_order": 0.71, "charge": -1.02, "hydrogen_bonds_accepted": 0}, {"atoms": "Si4–C2", "group": "CH(C)(C)", "length_ang": 1.859, "bond_order": 0.76, "charge": -0.56, "angle_from_the_leaving_atom": 111}, {"atoms": "Si4–O5", "group": "OH", "length_ang": 1.645, "bond_order": 0.76, "charge": -0.91, "hydrogen_bonds_accepted": 0, "angle_from_the_leaving_atom": 111}, {"atoms": "Si4–O6", "group": "OH", "length_ang": 1.65, "bond_order": 0.75, "charge": -0.91, "hydrogen_bonds_accepted": 0, "angle_from_the_leaving_atom": 107}], "highest_filled_eV": -10.158, "lowest_empty_eV": 0.814}, "etchant_with_its_waters": {"molecules": "HF + H₃O⁺ + 3 H₂O", "highest_filled_eV": -12.274, "imaginary_modes_counted_as_real_per_cm": ["30i"]}}, "mechanism": "associative: the centre takes a new group, and the bond breaks afterwards", "lowest_path_found": [{"point": "the reactants' complex", "molecules": "Si₂C₃H₁₂O₃ + HF + H₃O⁺ + 3 H₂O", "free_energy_at_25_C_kJ_per_mol": {"ωB97M-V": 28.2, "PBE0-D3(BJ)": 23.4, "r²SCAN-D4": 24.3, "LC-ωPBE-D3(BJ)": 30.1, "ωB97M-V in C-PCM": 34.2}, "energy_without_thermal_terms_by_ωB97M-V_kJ_per_mol": -42.8, "centre": "Si4", "centre's_charge": 1.82, "centre's_neighbours": [{"atoms": "Si4–O7", "group": "O(Si), which leaves", "length_ang": 1.627, "bond_order": 0.76, "charge": -1.0, "hydrogen_bonds_accepted": 0}, {"atoms": "Si4–C2", "group": "CH(C)(C)", "length_ang": 1.852, "bond_order": 0.79, "charge": -0.54, "angle_from_the_leaving_atom": 112}, {"atoms": "Si4–O5", "group": "OH", "length_ang": 1.642, "bond_order": 0.77, "charge": -0.89, "hydrogen_bonds_accepted": 1, "angle_from_the_leaving_atom": 111}, {"atoms": "Si4–O6", "group": "OH", "length_ang": 1.684, "bond_order": 0.66, "charge": -0.84, "hydrogen_bonds_accepted": 2, "angle_from_the_leaving_atom": 107}]}, {"point": "saddle 1", "what": "Between the two ends of its descents, Si4–F9 forms, H21 moves from O12 to O5 and H26 moves from F9 to O13.", "unstable_mode_per_cm": "290i", "that_mode_mostly_changes": ["F9–H26", "O12–H21", "Si4–F9", "O13–H26", "O5–H21"], "free_energy_at_25_C_kJ_per_mol": {"ωB97M-V": 67.1, "PBE0-D3(BJ)": 71.9, "r²SCAN-D4": 64.6, "LC-ωPBE-D3(BJ)": 72.4, "ωB97M-V in C-PCM": 68.3}, "energy_without_thermal_terms_by_ωB97M-V_kJ_per_mol": -0.8, "centre": "Si4", "centre's_charge": 1.79, "centre's_neighbours": [{"atoms": "Si4–O7", "group": "O(Si), which leaves", "length_ang": 1.625, "bond_order": 0.75, "charge": -1.0, "hydrogen_bonds_accepted": 0}, {"atoms": "Si4–C2", "group": "CH(C)(C)", "length_ang": 1.867, "bond_order": 0.79, "charge": -0.53, "angle_from_the_leaving_atom": 121}, {"atoms": "Si4–O5", "group": "OH₂", "length_ang": 1.783, "bond_order": 0.51, "charge": -0.73, "hydrogen_bonds_accepted": 0, "angle_from_the_leaving_atom": 92}, {"atoms": "Si4–O6", "group": "OH", "length_ang": 1.66, "bond_order": 0.74, "charge": -0.87, "hydrogen_bonds_accepted": 1, "angle_from_the_leaving_atom": 118}, {"atoms": "Si4–F9", "group": "F", "length_ang": 2.214, "bond_order": 0.2, "charge": -0.58, "hydrogen_bonds_accepted": 1, "angle_from_the_leaving_atom": 83}], "other_changing_bonds": [{"atoms": "O5–H21", "length_ang": 1.116, "bond_order": 0.51}, {"atoms": "F9–H26", "length_ang": 1.197, "bond_order": 0.36}, {"atoms": "O12–H21", "length_ang": 1.321, "bond_order": 0.32}, {"atoms": "O13–H26", "length_ang": 1.159, "bond_order": 0.47}]}, {"point": "intermediate 1", "what": "an adduct", "molecules": "Si₂C₃H₁₃O₃F + H₃O⁺ + 3 H₂O", "free_energy_at_25_C_kJ_per_mol": {"ωB97M-V": 24.2, "PBE0-D3(BJ)": 33.1, "r²SCAN-D4": 29.2, "LC-ωPBE-D3(BJ)": 33.2, "ωB97M-V in C-PCM": 26.0}, "energy_without_thermal_terms_by_ωB97M-V_kJ_per_mol": -53.7, "centre": "Si4", "centre's_charge": 1.81, "centre's_neighbours": [{"atoms": "Si4–O7", "group": "O(Si), which leaves", "length_ang": 1.654, "bond_order": 0.71, "charge": -1.01, "hydrogen_bonds_accepted": 0}, {"atoms": "Si4–C2", "group": "CH(C)(C)", "length_ang": 1.88, "bond_order": 0.76, "charge": -0.53, "angle_from_the_leaving_atom": 121}, {"atoms": "Si4–O5", "group": "OH", "length_ang": 1.694, "bond_order": 0.67, "charge": -0.84, "hydrogen_bonds_accepted": 1, "angle_from_the_leaving_atom": 117}, {"atoms": "Si4–O6", "group": "OH₂", "length_ang": 1.999, "bond_order": 0.34, "charge": -0.71, "hydrogen_bonds_accepted": 0, "angle_from_the_leaving_atom": 84}, {"atoms": "Si4–F9", "group": "F", "length_ang": 1.708, "bond_order": 0.51, "charge": -0.63, "hydrogen_bonds_accepted": 0, "angle_from_the_leaving_atom": 94}]}, {"point": "saddle 2", "what": "Between the two ends of its descents, H31 moves from O11 to O7.", "unstable_mode_per_cm": "406i", "that_mode_mostly_changes": ["O11–H31", "O7–H31"], "free_energy_at_25_C_kJ_per_mol": {"ωB97M-V": 48.8, "PBE0-D3(BJ)": 55.9, "r²SCAN-D4": 51.4, "LC-ωPBE-D3(BJ)": 53.9, "ωB97M-V in C-PCM": 49.1}, "energy_without_thermal_terms_by_ωB97M-V_kJ_per_mol": -15.7, "centre": "Si4", "centre's_charge": 1.81, "centre's_neighbours": [{"atoms": "Si4–O7", "group": "OH(Si), which leaves", "length_ang": 1.836, "bond_order": 0.46, "charge": -0.88, "hydrogen_bonds_accepted": 0}, {"atoms": "Si4–C2", "group": "CH(C)(C)", "length_ang": 1.877, "bond_order": 0.77, "charge": -0.53, "angle_from_the_leaving_atom": 97}, {"atoms": "Si4–O5", "group": "OH", "length_ang": 1.667, "bond_order": 0.73, "charge": -0.86, "hydrogen_bonds_accepted": 1, "angle_from_the_leaving_atom": 89}, {"atoms": "Si4–O6", "group": "OH₂", "length_ang": 1.904, "bond_order": 0.43, "charge": -0.71, "hydrogen_bonds_accepted": 0, "angle_from_the_leaving_atom": 172}, {"atoms": "Si4–F9", "group": "F", "length_ang": 1.643, "bond_order": 0.6, "charge": -0.58, "hydrogen_bonds_accepted": 0, "angle_from_the_leaving_atom": 87}], "other_changing_bonds": [{"atoms": "O7–H31", "length_ang": 1.158, "bond_order": 0.46}, {"atoms": "O11–H31", "length_ang": 1.265, "bond_order": 0.37}]}, {"point": "intermediate 2", "what": "an adduct", "molecules": "Si₂C₃H₁₄O₃F⁺ + 4 H₂O", "free_energy_at_25_C_kJ_per_mol": {"ωB97M-V": 47.7, "PBE0-D3(BJ)": 56.9, "r²SCAN-D4": 52.4, "LC-ωPBE-D3(BJ)": 55.7, "ωB97M-V in C-PCM": 45.2}, "energy_without_thermal_terms_by_ωB97M-V_kJ_per_mol": -26.4, "centre": "Si4", "centre's_charge": 1.83, "centre's_neighbours": [{"atoms": "Si4–O7", "group": "OH(Si), which leaves", "length_ang": 2.009, "bond_order": 0.32, "charge": -0.84, "hydrogen_bonds_accepted": 0}, {"atoms": "Si4–C2", "group": "CH(C)(C)", "length_ang": 1.873, "bond_order": 0.77, "charge": -0.54, "angle_from_the_leaving_atom": 91}, {"atoms": "Si4–O5", "group": "OH₂", "length_ang": 1.725, "bond_order": 0.58, "charge": -0.73, "hydrogen_bonds_accepted": 0, "angle_from_the_leaving_atom": 83}, {"atoms": "Si4–O6", "group": "OH", "length_ang": 1.656, "bond_order": 0.76, "charge": -0.88, "hydrogen_bonds_accepted": 0, "angle_from_the_leaving_atom": 81}, {"atoms": "Si4–F9", "group": "F", "length_ang": 1.681, "bond_order": 0.54, "charge": -0.63, "hydrogen_bonds_accepted": 0, "angle_from_the_leaving_atom": 170}]}, {"point": "saddle 3", "what": "Between the two ends of its descents, H32 moves from O5 to O11.", "unstable_mode_per_cm": "356i", "that_mode_mostly_changes": ["O11–H32", "O5–H32"], "free_energy_at_25_C_kJ_per_mol": {"ωB97M-V": 48.5, "PBE0-D3(BJ)": 56.8, "r²SCAN-D4": 52.7, "LC-ωPBE-D3(BJ)": 55.6, "ωB97M-V in C-PCM": 46.9}, "energy_without_thermal_terms_by_ωB97M-V_kJ_per_mol": -24.7, "centre": "Si4", "centre's_charge": 1.83, "centre's_neighbours": [{"atoms": "Si4–O7", "group": "OH(Si), which leaves", "length_ang": 2.012, "bond_order": 0.31, "charge": -0.83, "hydrogen_bonds_accepted": 0}, {"atoms": "Si4–C2", "group": "CH(C)(C)", "length_ang": 1.875, "bond_order": 0.77, "charge": -0.54, "angle_from_the_leaving_atom": 92}, {"atoms": "Si4–O5", "group": "OH₂", "length_ang": 1.71, "bond_order": 0.61, "charge": -0.76, "hydrogen_bonds_accepted": 0, "angle_from_the_leaving_atom": 83}, {"atoms": "Si4–O6", "group": "OH", "length_ang": 1.658, "bond_order": 0.74, "charge": -0.88, "hydrogen_bonds_accepted": 0, "angle_from_the_leaving_atom": 81}, {"atoms": "Si4–F9", "group": "F", "length_ang": 1.687, "bond_order": 0.54, "charge": -0.63, "hydrogen_bonds_accepted": 0, "angle_from_the_leaving_atom": 170}], "other_changing_bonds": [{"atoms": "O5–H32", "length_ang": 1.15, "bond_order": 0.47}, {"atoms": "O11–H32", "length_ang": 1.272, "bond_order": 0.36}]}, {"point": "intermediate 3", "what": "an adduct", "molecules": "Si₂C₃H₁₃O₃F + H₃O⁺ + 3 H₂O", "free_energy_at_25_C_kJ_per_mol": {"ωB97M-V": 42.3, "PBE0-D3(BJ)": 50.8, "r²SCAN-D4": 47.6, "LC-ωPBE-D3(BJ)": 50.1, "ωB97M-V in C-PCM": 41.2}, "energy_without_thermal_terms_by_ωB97M-V_kJ_per_mol": -38.4, "centre": "Si4", "centre's_charge": 1.82, "centre's_neighbours": [{"atoms": "Si4–O7", "group": "OH(Si), which leaves", "length_ang": 2.072, "bond_order": 0.28, "charge": -0.84, "hydrogen_bonds_accepted": 0}, {"atoms": "Si4–C2", "group": "CH(C)(C)", "length_ang": 1.877, "bond_order": 0.77, "charge": -0.53, "angle_from_the_leaving_atom": 89}, {"atoms": "Si4–O5", "group": "OH", "length_ang": 1.675, "bond_order": 0.7, "charge": -0.86, "hydrogen_bonds_accepted": 1, "angle_from_the_leaving_atom": 81}, {"atoms": "Si4–O6", "group": "OH", "length_ang": 1.686, "bond_order": 0.69, "charge": -0.85, "hydrogen_bonds_accepted": 1, "angle_from_the_leaving_atom": 81}, {"atoms": "Si4–F9", "group": "F", "length_ang": 1.683, "bond_order": 0.55, "charge": -0.63, "hydrogen_bonds_accepted": 0, "angle_from_the_leaving_atom": 172}]}, {"point": "saddle 4", "what": "Between the two ends of its descents, Si4–O7 breaks.", "unstable_mode_per_cm": "114i", "that_mode_mostly_changes": ["Si4–O7"], "free_energy_at_25_C_kJ_per_mol": {"ωB97M-V": 40.6, "PBE0-D3(BJ)": 49.5, "r²SCAN-D4": 46.3, "LC-ωPBE-D3(BJ)": 49.9, "ωB97M-V in C-PCM": 36.9}, "energy_without_thermal_terms_by_ωB97M-V_kJ_per_mol": -35.5, "note": "By ωB97M-V, with the thermal terms, it lies under a neighbouring minimum, and so is no barrier from that side.", "centre": "Si4", "centre's_charge": 1.83, "centre's_neighbours": [{"atoms": "Si4–O7", "group": "OH(Si), which leaves", "length_ang": 2.289, "bond_order": 0.19, "charge": -0.86, "hydrogen_bonds_accepted": 0}, {"atoms": "Si4–C2", "group": "CH(C)(C)", "length_ang": 1.869, "bond_order": 0.78, "charge": -0.53, "angle_from_the_leaving_atom": 87}, {"atoms": "Si4–O5", "group": "OH", "length_ang": 1.665, "bond_order": 0.72, "charge": -0.86, "hydrogen_bonds_accepted": 1, "angle_from_the_leaving_atom": 78}, {"atoms": "Si4–O6", "group": "OH", "length_ang": 1.671, "bond_order": 0.7, "charge": -0.85, "hydrogen_bonds_accepted": 1, "angle_from_the_leaving_atom": 79}, {"atoms": "Si4–F9", "group": "F", "length_ang": 1.662, "bond_order": 0.57, "charge": -0.61, "hydrogen_bonds_accepted": 0, "angle_from_the_leaving_atom": 172}]}, {"point": "the products' complex", "molecules": "SiC₃H₉O₂F + SiH₄O + H₃O⁺ + 3 H₂O", "free_energy_at_25_C_kJ_per_mol": {"ωB97M-V": 10.2, "PBE0-D3(BJ)": 8.8, "r²SCAN-D4": 10.1, "LC-ωPBE-D3(BJ)": 15.9, "ωB97M-V in C-PCM": 10.0}, "energy_without_thermal_terms_by_ωB97M-V_kJ_per_mol": -59.9, "centre": "Si4", "centre's_charge": 1.89, "centre's_neighbours": [{"atoms": "Si4–O7", "group": "OH(Si), which leaves", "length_ang": 3.745, "bond_order": 0, "charge": -0.88, "hydrogen_bonds_accepted": 1}, {"atoms": "Si4–C2", "group": "CH(C)(C)", "length_ang": 1.851, "bond_order": 0.78, "charge": -0.56}, {"atoms": "Si4–O5", "group": "OH", "length_ang": 1.641, "bond_order": 0.74, "charge": -0.89, "hydrogen_bonds_accepted": 1}, {"atoms": "Si4–O6", "group": "OH", "length_ang": 1.642, "bond_order": 0.76, "charge": -0.88, "hydrogen_bonds_accepted": 1}, {"atoms": "Si4–F9", "group": "F", "length_ang": 1.62, "bond_order": 0.63, "charge": -0.58, "hydrogen_bonds_accepted": 0}]}], "barrier": {"at_25_C_kJ_per_mol": {"ωB97M-V": 67.1, "PBE0-D3(BJ)": 71.9, "r²SCAN-D4": 64.6, "LC-ωPBE-D3(BJ)": 72.4, "ωB97M-V in C-PCM": 68.3}, "range_over_the_methods_kJ_per_mol": 7.8, "that_range_as_percent_of_ωB97M-V's_barrier": 12, "by_ωB97M-V_it_runs": "from the separate reactants to saddle 1", "its_parts_by_ωB97M-V_kJ_per_mol": {"energy_in_a_vacuum": -73.2, "the_continuum": 72.4, "zero_point_energy": 9.0, "thermal_enthalpy": -2.0, "minus_T_times_entropy": 60.8}, "the_same_rise_by_the_structures'_B3LYP-D4_kJ_per_mol": 73.8}, "rates": [{"celsius": 25, "barrier_by_ωB97M-V_kJ_per_mol": 67.1, "log10_of_the_rate_per_second_with_1_mol_per_L_of_etchant_with_its_parts_together": {"ωB97M-V": 1.0, "PBE0-D3(BJ)": 0.2, "r²SCAN-D4": 1.5, "LC-ωPBE-D3(BJ)": 0.1, "ωB97M-V in C-PCM": 0.8}}, {"celsius": 80, "barrier_by_ωB97M-V_kJ_per_mol": 78.5, "log10_of_the_rate_per_second_with_1_mol_per_L_of_etchant_with_its_parts_together": {"ωB97M-V": 1.3, "PBE0-D3(BJ)": 0.5, "r²SCAN-D4": 1.6, "LC-ωPBE-D3(BJ)": 0.5, "ωB97M-V in C-PCM": 1.1}}], "another_path": {"mechanism": "associative: the centre takes a new group, and the bond breaks afterwards", "points": ["the reactants' complex", {"point": "saddle 5", "what": "Between the two ends of its descents, Si4–F9 forms, H26 moves from F9 to O11, H27 moves from O10 to O7 and H29 moves from O12 to O10.", "unstable_mode_per_cm": "523i", "that_mode_mostly_changes": ["O7–H27", "O10–H27"], "free_energy_at_25_C_kJ_per_mol": {"ωB97M-V": 70.9, "PBE0-D3(BJ)": 75.6, "r²SCAN-D4": 67.9, "LC-ωPBE-D3(BJ)": 73.9, "ωB97M-V in C-PCM": 87.5}, "energy_without_thermal_terms_by_ωB97M-V_kJ_per_mol": -2.6, "centre": "Si4", "centre's_charge": 1.79, "centre's_neighbours": [{"atoms": "Si4–O7", "group": "O(Si), which leaves", "length_ang": 1.826, "bond_order": 0.46, "charge": -0.92, "hydrogen_bonds_accepted": 1}, {"atoms": "Si4–C2", "group": "CH(C)(C)", "length_ang": 1.886, "bond_order": 0.74, "charge": -0.53, "angle_from_the_leaving_atom": 97}, {"atoms": "Si4–O5", "group": "OH", "length_ang": 1.671, "bond_order": 0.72, "charge": -0.89, "hydrogen_bonds_accepted": 0, "angle_from_the_leaving_atom": 87}, {"atoms": "Si4–O6", "group": "OH", "length_ang": 1.682, "bond_order": 0.7, "charge": -0.86, "hydrogen_bonds_accepted": 1, "angle_from_the_leaving_atom": 90}, {"atoms": "Si4–F9", "group": "F", "length_ang": 1.856, "bond_order": 0.39, "charge": -0.6, "hydrogen_bonds_accepted": 1, "angle_from_the_leaving_atom": 172}], "other_changing_bonds": [{"atoms": "O7–H27", "length_ang": 1.243, "bond_order": 0.38}, {"atoms": "F9–H26", "length_ang": 1.464, "bond_order": 0.17}, {"atoms": "O10–H27", "length_ang": 1.178, "bond_order": 0.45}, {"atoms": "O11–H26", "length_ang": 1.025, "bond_order": 0.65}]}, "intermediate 3", "saddle 4", "the products' complex"], "barrier_at_25_C_kJ_per_mol": {"ωB97M-V": 70.9, "PBE0-D3(BJ)": 75.6, "r²SCAN-D4": 67.9, "LC-ωPBE-D3(BJ)": 73.9, "ωB97M-V in C-PCM": 87.5}}, "a_third_path": {"mechanism": "associative: the centre takes a new group, and the bond breaks afterwards", "points": ["the reactants' complex", {"point": "saddle 6", "what": "Between the two ends of its descents, Si4–F9 forms, H21 moves from O12 to O5 and H33 moves from F9 to O12.", "unstable_mode_per_cm": "259i", "that_mode_mostly_changes": ["F9–H33", "Si4–F9", "O12–H33"], "free_energy_at_25_C_kJ_per_mol": {"ωB97M-V": 71.7, "PBE0-D3(BJ)": 81.3, "r²SCAN-D4": 74.7, "LC-ωPBE-D3(BJ)": 79.4, "ωB97M-V in C-PCM": 72.4}, "energy_without_thermal_terms_by_ωB97M-V_kJ_per_mol": 5.0, "centre": "Si4", "centre's_charge": 1.79, "centre's_neighbours": [{"atoms": "Si4–O7", "group": "O(Si), which leaves", "length_ang": 1.634, "bond_order": 0.74, "charge": -1.0, "hydrogen_bonds_accepted": 0}, {"atoms": "Si4–C2", "group": "CH(C)(C)", "length_ang": 1.871, "bond_order": 0.77, "charge": -0.54, "angle_from_the_leaving_atom": 118}, {"atoms": "Si4–O5", "group": "OH", "length_ang": 1.648, "bond_order": 0.77, "charge": -0.89, "hydrogen_bonds_accepted": 1, "angle_from_the_leaving_atom": 119}, {"atoms": "Si4–O6", "group": "OH₂", "length_ang": 1.813, "bond_order": 0.47, "charge": -0.71, "hydrogen_bonds_accepted": 0, "angle_from_the_leaving_atom": 92}, {"atoms": "Si4–F9", "group": "F", "length_ang": 2.129, "bond_order": 0.23, "charge": -0.57, "hydrogen_bonds_accepted": 1, "angle_from_the_leaving_atom": 84}], "other_changing_bonds": [{"atoms": "F9–H33", "length_ang": 1.204, "bond_order": 0.35}, {"atoms": "O12–H33", "length_ang": 1.151, "bond_order": 0.47}], "other_imaginary_modes_counted_as_real_per_cm": ["22i"]}, {"point": "intermediate 4", "what": "an adduct", "molecules": "Si₂C₃H₁₄O₃F⁺ + 4 H₂O", "free_energy_at_25_C_kJ_per_mol": {"ωB97M-V": 27.2, "PBE0-D3(BJ)": 38.2, "r²SCAN-D4": 32.9, "LC-ωPBE-D3(BJ)": 34.4, "ωB97M-V in C-PCM": 26.4}, "energy_without_thermal_terms_by_ωB97M-V_kJ_per_mol": -39.3, "centre": "Si4", "centre's_charge": 1.82, "centre's_neighbours": [{"atoms": "Si4–O7", "group": "O(Si), which leaves", "length_ang": 1.65, "bond_order": 0.73, "charge": -1.01, "hydrogen_bonds_accepted": 0}, {"atoms": "Si4–C2", "group": "CH(C)(C)", "length_ang": 1.876, "bond_order": 0.76, "charge": -0.54, "angle_from_the_leaving_atom": 121}, {"atoms": "Si4–O5", "group": "OH₂", "length_ang": 1.737, "bond_order": 0.58, "charge": -0.71, "hydrogen_bonds_accepted": 0, "angle_from_the_leaving_atom": 120}, {"atoms": "Si4–O6", "group": "OH₂", "length_ang": 1.915, "bond_order": 0.39, "charge": -0.71, "hydrogen_bonds_accepted": 0, "angle_from_the_leaving_atom": 85}, {"atoms": "Si4–F9", "group": "F", "length_ang": 1.702, "bond_order": 0.51, "charge": -0.63, "hydrogen_bonds_accepted": 0, "angle_from_the_leaving_atom": 94}], "imaginary_modes_counted_as_real_per_cm": ["116i"]}, {"point": "saddle 7", "what": "Between the two ends of its descents, H34 moves from O6 to O13.", "unstable_mode_per_cm": "322i", "that_mode_mostly_changes": ["O6–H34", "O13–H34"], "free_energy_at_25_C_kJ_per_mol": {"ωB97M-V": 28.3, "PBE0-D3(BJ)": 36.7, "r²SCAN-D4": 30.8, "LC-ωPBE-D3(BJ)": 34.9, "ωB97M-V in C-PCM": 26.4}, "energy_without_thermal_terms_by_ωB97M-V_kJ_per_mol": -32.9, "centre": "Si4", "centre's_charge": 1.82, "centre's_neighbours": [{"atoms": "Si4–O7", "group": "O(Si), which leaves", "length_ang": 1.65, "bond_order": 0.72, "charge": -1.01, "hydrogen_bonds_accepted": 0}, {"atoms": "Si4–C2", "group": "CH(C)(C)", "length_ang": 1.877, "bond_order": 0.76, "charge": -0.53, "angle_from_the_leaving_atom": 120}, {"atoms": "Si4–O5", "group": "OH₂", "length_ang": 2.038, "bond_order": 0.32, "charge": -0.71, "hydrogen_bonds_accepted": 0, "angle_from_the_leaving_atom": 83}, {"atoms": "Si4–O6", "group": "OH", "length_ang": 1.693, "bond_order": 0.65, "charge": -0.78, "hydrogen_bonds_accepted": 1, "angle_from_the_leaving_atom": 119}, {"atoms": "Si4–F9", "group": "F", "length_ang": 1.693, "bond_order": 0.52, "charge": -0.63, "hydrogen_bonds_accepted": 0, "angle_from_the_leaving_atom": 95}], "other_changing_bonds": [{"atoms": "O6–H34", "length_ang": 1.237, "bond_order": 0.38}, {"atoms": "O13–H34", "length_ang": 1.173, "bond_order": 0.45}], "other_imaginary_modes_counted_as_real_per_cm": ["16i"]}, "intermediate 1", "saddle 2", "intermediate 2", "saddle 3", "intermediate 3", "saddle 4", "the products' complex"], "barrier_at_25_C_kJ_per_mol": {"ωB97M-V": 71.7, "PBE0-D3(BJ)": 81.3, "r²SCAN-D4": 74.7, "LC-ωPBE-D3(BJ)": 79.4, "ωB97M-V in C-PCM": 72.4}}, "net_reaction": {"about": "That bond's reaction with the neutral reagent, between separate molecules in the continuum with no explicit water, each at 1 mol/L but for water, which is pure. Against eight measured equilibria, ωB97M-V's net reactions are 28 kJ/mol (109%) too favourable for the four in which HF replaces a borate's OH, and 6 (47%) off on average for the rest. Against the NBS tables (Wagman et al., J. Phys. Chem. Ref. Data 11, Suppl. 2, 1982), ωB97M-V in SMD hydrates a lone HF 14 kJ/mol (43%) too weakly, and a water 4 kJ/mol (16%) too strongly, which by itself makes the side with HF too high.", "smiles": "CC(C)[Si](O)(O)O[SiH3] + F >> CC(C)[Si](O)(O)F + O[SiH3]", "free_energy_at_25_C_kJ_per_mol": {"ωB97M-V": -31.7, "PBE0-D3(BJ)": -29.5, "r²SCAN-D4": -34.6, "LC-ωPBE-D3(BJ)": -27.9, "CCSD(T)": -30.0, "ωB97M-V in C-PCM": -28.6}, "energy_without_thermal_terms_by_ωB97M-V_kJ_per_mol": -26.2}, "other_saddles_or_held_points": {"about": "These are the structures' own B3LYP-D4 energies, with no thermal terms, above the reactants' complex. None is on the paths above.", "list": [{"between": ["intermediate 1", "an adduct"], "is_a_saddle": true, "energy_kJ_per_mol": 50.8, "changing_bonds_ang": ["O–H 1.21", "O–H 1.20"]}, {"between": ["the reactants' complex", "an adduct"], "is_a_saddle": true, "energy_kJ_per_mol": 67.2, "changing_bonds_ang": ["Si–F 2.15", "F–H 1.20", "O–H 1.38", "O–H 1.16", "O–H 1.09"]}]}, "starts_in_the_search": 9080, "doubts": ["Some of these results are doubtful; see the notes after them."], "series": ["Si(OH)₂R–OSiH₃, in which what changes is the group R on the centre", "Si(CH(CH₃)₂)(OH)₂–OSiH₃ with each etchant"], "structures_ang": {"the separate cluster": ["C 0.489 1.244 1.410", "C -0.796 0.707 0.752", "C -1.245 1.603 -0.417", "Si -0.623 -1.065 0.216", "O -0.249 -1.964 1.542", "O -2.016 -1.709 -0.389", "O 0.529 -1.221 -0.938", "Si 2.057 -0.969 -1.486", "H 1.330 1.260 0.697", "H 0.796 0.638 2.276", "H 0.341 2.280 1.758", "H -1.598 0.706 1.514", "H -1.399 2.640 -0.074", "H -2.189 1.257 -0.868", "H -0.483 1.630 -1.214", "H -0.163 -2.925 1.452", "H -2.326 -1.414 -1.258", "H 3.034 -1.170 -0.388", "H 2.326 -1.938 -2.574", "H 2.184 0.412 -2.010"], "the reactants' complex": ["C 0.749 -3.486 -0.114", "C 1.406 -2.125 0.184", "C 1.694 -1.949 1.687", "Si 0.425 -0.713 -0.505", "O -0.997 -0.541 0.298", "O 1.203 0.761 -0.264", "O 0.176 -0.879 -2.104", "Si -0.326 -0.282 -3.556", "F -0.350 4.043 1.167", "O -0.529 2.936 -0.911", "O 0.880 1.986 2.085", "O -2.685 1.291 -0.802", "O -0.856 0.362 2.912", "H -0.225 -3.578 0.394", "H 1.389 -4.309 0.247", "H 0.582 -3.638 -1.192", "H 2.370 -2.084 -0.358", "H 0.766 -1.992 2.278", "H 2.187 -0.988 1.905", "H 2.354 -2.755 2.047", "H -1.676 0.073 -0.081", "H 2.088 0.881 -0.648", "H 0.459 0.928 -3.898", "H -1.766 0.066 -3.481", "H -0.112 -1.331 -4.578", "H -1.689 0.786 3.175", "H 0.177 2.255 -0.841", "H -0.468 3.566 0.190", "H -1.375 2.414 -0.923", "H 0.422 2.847 1.829", "H 1.120 1.543 1.215", "H -3.430 1.589 -0.255", "H -3.075 1.030 -1.653", "H -1.037 -0.068 2.042", "H 0.149 1.360 2.508"], "saddle 1": ["C 0.572 3.462 -0.006", "C 0.231 2.356 1.006", "C -1.160 2.557 1.633", "Si 0.456 0.628 0.338", "O 1.637 -0.039 1.494", "O 1.446 0.415 -0.977", "O -0.616 -0.543 0.688", "Si -2.148 -1.126 0.598", "F -1.023 1.153 -1.225", "O 0.458 -3.647 -0.036", "O 0.766 -1.965 -2.233", "O 1.700 -2.430 1.959", "O -1.150 -0.357 -3.028", "H -0.136 3.467 -0.848", "H 1.587 3.345 -0.418", "H 0.523 4.449 0.482", "H 0.971 2.419 1.823", "H -1.376 1.807 2.410", "H -1.224 3.552 2.105", "H -1.955 2.494 0.875", "H 1.662 -1.133 1.714", "H 1.210 0.936 -1.760", "H -3.136 -0.050 0.839", "H -2.287 -2.165 1.645", "H -2.393 -1.734 -0.731", "H -1.120 0.397 -2.148", "H 0.842 -4.510 -0.253", "H 2.539 0.322 1.508", "H 0.559 -3.104 -0.853", "H 1.259 -1.226 -1.808", "H 1.354 -2.322 -2.918", "H 1.202 -2.625 2.769", "H 1.230 -2.920 1.215", "H -0.462 -1.066 -2.816", "H -2.018 -0.796 -3.042"], "intermediate 1": ["C 1.980 -0.971 -2.682", "C 1.106 -0.008 -1.860", "C 1.668 1.425 -1.894", "Si 0.899 -0.596 -0.086", "O 0.767 0.529 1.174", "O -1.077 -0.349 -0.259", "O 0.497 -2.162 0.263", "Si 1.317 -3.514 0.724", "F 2.560 -0.821 0.239", "O -2.725 1.589 2.861", "O -0.867 2.481 1.383", "O -2.396 -0.999 2.017", "O -1.815 2.189 -1.051", "H 3.012 -1.006 -2.301", "H 1.585 -2.000 -2.670", "H 2.025 -0.645 -3.735", "H 0.109 0.011 -2.327", "H 2.660 1.482 -1.416", "H 1.009 2.141 -1.376", "H 1.783 1.772 -2.935", "H 1.611 0.715 1.615", "H -1.396 0.527 -0.582", "H 1.968 -3.319 2.042", "H 0.324 -4.609 0.831", "H 2.344 -3.886 -0.279", "H -1.597 -0.576 0.557", "H -2.558 1.686 3.812", "H -1.623 2.163 2.022", "H -0.190 1.709 1.330", "H -1.269 2.526 0.462", "H -3.193 -1.539 1.889", "H -2.677 0.620 2.675", "H -1.814 -1.535 2.581", "H -2.739 2.412 -1.250", "H -1.287 2.561 -1.777"], "saddle 2": ["C 1.693 1.448 0.647", "C 0.944 0.990 -0.621", "C 1.904 0.364 -1.644", "Si -0.530 -0.069 -0.143", "O -0.866 -0.503 1.431", "O -1.608 1.478 0.120", "O 0.281 -1.699 -0.376", "Si -0.137 -2.913 -1.468", "F -1.588 -0.516 -1.318", "O 0.928 -1.653 3.213", "O 2.205 -2.214 1.003", "O -1.789 3.183 -1.872", "O -4.056 1.076 0.981", "H 1.029 1.970 1.355", "H 2.509 2.140 0.381", "H 2.142 0.594 1.179", "H 0.514 1.890 -1.091", "H 2.455 -0.489 -1.220", "H 1.376 0.008 -2.543", "H 2.648 1.111 -1.968", "H 1.877 -2.013 1.934", "H -2.551 1.328 0.446", "H -0.055 -2.405 -2.852", "H -1.495 -3.415 -1.169", "H 0.865 -3.980 -1.252", "H 2.932 -1.594 0.824", "H 0.236 -1.211 2.667", "H -4.361 0.177 0.771", "H 1.296 -0.953 3.774", "H -1.666 2.126 -0.650", "H 1.219 -1.919 0.267", "H -1.960 2.729 -2.713", "H -0.944 3.642 -2.009", "H -4.116 1.137 1.948", "H -1.331 0.155 1.969"], "intermediate 2": ["C 1.658 -0.283 -1.162", "C 0.944 1.080 -1.254", "C 1.924 2.197 -1.653", "Si 0.067 1.462 0.357", "O -0.171 0.142 1.442", "O -0.822 2.834 0.619", "O -1.682 0.840 -0.412", "Si -3.196 1.537 -0.115", "F 1.395 1.954 1.261", "O -1.675 -1.420 -1.741", "O -1.331 -1.999 0.964", "O 1.696 -0.946 2.758", "O 0.945 -3.387 1.703", "H 0.958 -1.106 -0.950", "H 2.169 -0.514 -2.111", "H 2.422 -0.284 -0.367", "H 0.178 1.010 -2.042", "H 2.362 1.983 -2.643", "H 2.754 2.281 -0.935", "H 1.430 3.180 -1.714", "H -2.472 -1.626 -2.255", "H -0.408 3.506 1.181", "H -3.395 1.684 1.339", "H -4.164 0.561 -0.668", "H -3.323 2.826 -0.821", "H -1.673 0.004 -0.976", "H -0.928 -1.530 -2.352", "H 1.493 -3.715 0.972", "H 1.559 -1.866 2.427", "H -0.589 -2.619 1.161", "H 0.636 -0.192 2.001", "H -0.741 -0.730 1.209", "H 2.588 -0.695 2.469", "H -1.468 -2.032 -0.007", "H 0.861 -4.138 2.313"], "saddle 3": ["C 0.377 1.660 -2.384", "C 1.155 1.318 -1.105", "C 1.800 -0.080 -1.186", "Si 0.240 1.520 0.519", "O 0.071 0.142 1.518", "O -0.711 2.840 0.839", "O -1.489 0.865 -0.274", "Si -2.970 1.684 -0.225", "F 1.553 2.042 1.442", "O 1.188 -3.384 1.836", "O -1.024 -1.976 1.122", "O -1.601 -1.480 -1.496", "O 1.998 -0.918 2.868", "H -0.137 2.631 -2.308", "H 1.066 1.713 -3.243", "H -0.381 0.898 -2.618", "H 1.975 2.052 -1.014", "H 2.426 -0.165 -2.090", "H 1.037 -0.873 -1.236", "H 2.440 -0.293 -0.316", "H 1.732 -3.739 1.114", "H -0.319 3.524 1.403", "H -3.390 1.895 1.173", "H -3.911 0.756 -0.897", "H -2.896 2.949 -0.980", "H -1.490 0.002 -0.787", "H 1.080 -4.122 2.457", "H 1.847 -1.838 2.550", "H -0.950 -1.630 -2.201", "H -0.281 -2.608 1.308", "H 0.876 -0.145 2.073", "H -0.506 -0.827 1.299", "H -2.465 -1.696 -1.884", "H -1.228 -2.033 0.158", "H 2.889 -0.684 2.565"], "intermediate 3": ["C -0.158 0.100 2.955", "C -1.270 0.459 1.951", "C -2.326 1.373 2.594", "Si -0.545 1.162 0.369", "O -1.465 1.172 -1.030", "O 1.127 1.251 0.172", "O -0.189 -0.777 -0.268", "Si -1.224 -1.754 -1.167", "F -0.711 2.807 0.687", "O 1.948 -2.066 0.593", "O 2.649 -1.911 -2.078", "O -0.004 1.146 -3.425", "O 2.136 0.588 -2.139", "H -0.591 -0.345 3.867", "H 0.408 0.995 3.263", "H 0.560 -0.622 2.539", "H -1.775 -0.478 1.663", "H -1.879 2.306 2.970", "H -3.125 1.645 1.886", "H -2.799 0.862 3.450", "H -2.040 1.947 -1.129", "H 1.505 2.106 0.431", "H -0.740 -3.139 -0.969", "H -1.161 -1.396 -2.597", "H -2.597 -1.607 -0.645", "H 2.037 -2.445 -2.609", "H 0.619 -1.224 0.123", "H 1.758 -2.888 1.074", "H 2.542 -1.559 1.171", "H 2.442 -2.128 -1.140", "H 1.330 0.796 -2.745", "H 0.012 2.042 -3.799", "H -0.612 1.195 -2.651", "H 2.324 -0.427 -2.164", "H 1.813 0.813 -1.204"], "saddle 4": ["C -0.136 0.808 3.265", "C -0.998 0.445 2.040", "C -2.475 0.824 2.257", "Si -0.332 1.266 0.499", "O -1.289 1.397 -0.857", "O 1.307 1.167 0.187", "O -0.174 -0.824 -0.421", "Si -1.419 -1.643 -1.172", "F -0.374 2.861 0.966", "O 1.859 -2.320 0.469", "O 2.551 -2.031 -2.198", "O -0.013 1.194 -3.339", "O 2.160 0.490 -2.195", "H -0.159 1.890 3.471", "H 0.917 0.513 3.130", "H -0.516 0.291 4.162", "H -0.943 -0.644 1.901", "H -2.600 1.912 2.386", "H -3.109 0.511 1.413", "H -2.864 0.338 3.167", "H -1.826 2.205 -0.898", "H 1.825 1.926 0.501", "H -1.090 -3.088 -1.128", "H -1.544 -1.201 -2.577", "H -2.686 -1.393 -0.450", "H 1.907 -2.514 -2.740", "H 0.565 -1.367 -0.035", "H 1.632 -3.169 0.881", "H 2.467 -1.884 1.088", "H 2.343 -2.275 -1.265", "H 1.332 0.750 -2.752", "H 0.045 2.074 -3.745", "H -0.554 1.314 -2.523", "H 2.295 -0.535 -2.243", "H 1.898 0.713 -1.245"], "the products' complex": ["C 1.539 1.256 0.747", "C 2.085 0.063 -0.062", "C 1.965 0.308 -1.579", "Si 1.292 -1.526 0.459", "O -0.344 -1.562 0.327", "O 1.659 -1.838 2.029", "O -1.547 -0.819 -1.877", "Si -1.452 -1.459 -3.409", "F 1.859 -2.752 -0.434", "O -2.380 1.890 1.239", "O -1.728 -0.361 2.209", "O -1.568 1.821 -1.391", "O 0.192 -0.287 3.913", "H 0.465 1.410 0.554", "H 1.669 1.118 1.832", "H 2.065 2.181 0.461", "H 3.157 -0.060 0.183", "H 2.493 1.235 -1.855", "H 0.913 0.423 -1.884", "H 2.398 -0.515 -2.169", "H -0.789 -1.329 -0.543", "H 1.498 -2.721 2.399", "H -2.725 -1.247 -4.142", "H -1.202 -2.906 -3.227", "H -0.343 -0.837 -4.171", "H -1.590 0.169 -1.761", "H -0.654 2.137 -1.489", "H -1.924 2.625 1.679", "H -2.083 1.923 0.296", "H -1.977 0.576 1.836", "H -1.260 -0.858 1.466", "H -2.093 2.367 -1.999", "H 0.572 0.595 4.052", "H -1.015 -0.251 2.941", "H 0.853 -0.771 3.371"], "saddle 5": ["C -2.397 -0.821 1.065", "C -0.935 -0.357 0.917", "C 0.032 -1.535 1.102", "Si -0.729 0.626 -0.679", "O -2.035 0.888 -1.688", "O 0.763 1.330 -1.008", "O -0.297 -0.780 -1.760", "Si -1.278 -1.469 -2.929", "F -1.206 2.194 0.192", "O 1.893 -1.806 -1.688", "O 0.044 3.032 2.174", "O 3.197 0.161 -0.652", "O 2.060 1.555 2.361", "H -3.107 0.020 1.021", "H -2.548 -1.336 2.029", "H -2.675 -1.530 0.268", "H -0.734 0.359 1.731", "H -0.085 -1.971 2.109", "H -0.157 -2.336 0.372", "H 1.085 -1.230 0.994", "H -2.617 1.618 -1.436", "H 0.852 2.231 -0.665", "H -2.588 -1.864 -2.372", "H -0.547 -2.688 -3.356", "H -1.450 -0.584 -4.101", "H -0.512 2.696 1.381", "H 0.827 -1.305 -1.688", "H 1.866 -2.588 -1.111", "H 2.515 -1.131 -1.246", "H -0.493 2.939 2.982", "H 0.890 2.408 2.262", "H 3.394 0.049 0.291", "H 2.354 0.679 -0.687", "H 2.769 1.879 1.780", "H 1.852 0.663 2.035"], "saddle 6": ["C 0.972 1.518 -1.751", "C 0.908 0.016 -1.417", "C 0.022 -0.746 -2.417", "Si 0.403 -0.241 0.367", "O 0.359 1.046 1.396", "O -1.399 -0.337 0.188", "O 0.470 -1.752 0.984", "Si 1.580 -2.877 1.455", "F 2.485 -0.191 0.812", "O -2.461 -2.545 -0.601", "O -1.910 2.372 1.880", "O 2.730 1.603 2.284", "O -2.752 1.718 -0.712", "H 1.296 1.668 -2.795", "H -0.015 1.998 -1.640", "H 1.677 2.055 -1.098", "H 1.927 -0.394 -1.496", "H -1.002 -0.342 -2.446", "H -0.047 -1.819 -2.177", "H 0.439 -0.659 -3.434", "H 1.739 1.710 2.235", "H -1.808 -1.219 -0.120", "H 2.255 -2.467 2.708", "H 0.826 -4.130 1.701", "H 2.584 -3.117 0.392", "H -1.923 0.425 -0.211", "H -2.619 -3.161 0.132", "H -1.853 -3.014 -1.196", "H -0.505 1.505 1.596", "H -2.328 2.338 0.993", "H -1.732 3.311 2.044", "H 2.949 1.339 3.196", "H 2.758 0.686 1.590", "H -3.674 1.547 -0.964", "H -2.348 2.156 -1.479"], "intermediate 4": ["C 0.967 1.496 -1.715", "C 0.920 -0.030 -1.503", "C -0.064 -0.700 -2.472", "Si 0.676 -0.427 0.314", "O 0.451 0.893 1.421", "O -1.237 -0.389 0.243", "O 0.487 -1.982 0.829", "Si 1.454 -3.190 1.398", "F 2.326 -0.370 0.728", "O -2.455 -2.554 -0.611", "O -1.626 2.243 1.885", "O 2.334 2.229 2.519", "O -2.650 1.727 -0.610", "H 1.189 1.735 -2.769", "H 0.000 1.966 -1.468", "H 1.738 1.978 -1.094", "H 1.927 -0.425 -1.726", "H -1.079 -0.284 -2.377", "H -0.132 -1.788 -2.308", "H 0.259 -0.541 -3.515", "H 1.252 1.379 1.838", "H -1.678 -1.236 -0.073", "H 2.039 -2.823 2.710", "H 0.598 -4.388 1.561", "H 2.544 -3.493 0.439", "H -1.732 0.374 -0.159", "H -2.569 -3.221 0.085", "H -1.915 -2.993 -1.288", "H -0.426 1.424 1.614", "H -2.104 2.259 1.023", "H -1.381 3.164 2.071", "H 2.749 1.753 3.257", "H 3.064 2.428 1.910", "H -3.595 1.573 -0.769", "H -2.329 2.212 -1.387"], "saddle 7": ["C 0.233 -1.051 1.975", "C -1.091 -0.715 1.264", "C -2.193 -0.352 2.275", "Si -0.824 0.646 0.000", "O -0.720 -0.714 -1.514", "O 0.747 0.987 -0.530", "O -2.104 1.221 -0.868", "Si -3.140 2.500 -0.769", "F -0.777 1.949 1.080", "O 0.611 -2.939 -1.112", "O 3.253 -2.071 -1.259", "O 2.307 2.755 0.627", "O 2.153 0.105 -2.275", "H 1.008 -1.387 1.268", "H 0.083 -1.856 2.714", "H 0.632 -0.177 2.515", "H -1.422 -1.615 0.723", "H -2.387 -1.203 2.951", "H -1.904 0.508 2.898", "H -3.144 -0.100 1.777", "H -1.605 -0.975 -1.815", "H 1.277 1.692 -0.046", "H -3.843 2.514 0.537", "H -4.132 2.342 -1.858", "H -2.414 3.781 -0.949", "H 3.881 -2.553 -1.821", "H -0.210 -1.570 -1.349", "H 0.423 -3.272 -0.220", "H 1.570 -2.723 -1.108", "H 3.722 -1.908 -0.424", "H 2.612 -0.719 -1.924", "H 2.283 3.613 0.173", "H 2.068 2.958 1.546", "H 1.430 0.507 -1.443", "H 1.620 -0.178 -3.038"]}, "notes_on_the_results": {"doubts": ["For intermediate 4: a further imaginary mode of 116i cm⁻¹ remained, though it was pushed along that mode and relaxed again."]}, "run_times": ["search by a learned potential (OrbMol-v2) plus a model of solvation (35 atoms): 1,260 s on 32 vCPUs (AMD EPYC).", "convergence of saddles, with the descents to their ends, by B3LYP-D4 in C-PCM water, in PySCF, 10 runs (35 atoms): 597 to 1,110 s each on 16 vCPUs (AMD EPYC, Intel Xeon).", "relaxation of the lowest candidates by B3LYP-D4 in C-PCM water, in PySCF, 8 runs (35 atoms): 123 to 806 s each on 16 vCPUs (AMD EPYC, Intel Xeon).", "vibrations by B3LYP-D4 in C-PCM water, in PySCF, 14 runs (35 atoms): 713 to 1,359 s each on 32 vCPUs (AMD EPYC, Intel Xeon).", "def2-TZVPD single points in PySCF, in four functionals in SMD water, and in ωB97M-V also in C-PCM and a vacuum, 15 runs (35 atoms): 724 to 1,632 s each on 8 vCPUs (AMD EPYC, Intel Xeon).", "search by a learned potential (OrbMol-v2) plus a model of solvation, 3 runs (15 to 20 atoms): 83 to 392 s each on 16 vCPUs (AMD EPYC, Intel Xeon).", "relaxation of the lowest candidates by B3LYP-D4 in C-PCM water, in PySCF (20 atoms): 203 s on 8 vCPUs (Intel Xeon).", "vibrations by B3LYP-D4 in C-PCM water, in PySCF, 2 runs (16 to 20 atoms): 126 to 254 s each on 16 vCPUs (AMD EPYC, Intel Xeon).", "relaxation of the lowest candidates by B3LYP-D4 in C-PCM water, in PySCF, 4 runs (2 to 16 atoms): 12 to 178 s each on 4 vCPUs (AMD EPYC, Intel Xeon).", "vibrations by B3LYP-D4 in C-PCM water, in PySCF, 3 runs (2 to 15 atoms): 7 to 311 s each on 4 vCPUs (AMD EPYC).", "search by a learned potential (OrbMol-v2) plus a model of solvation, 2 runs (2 to 6 atoms): 11 to 18 s each on 4 vCPUs (AMD EPYC).", "def2-TZVPD single points in PySCF, in four functionals in SMD water, and in ωB97M-V also in C-PCM and a vacuum, 5 runs (2 to 20 atoms): 11 to 380 s each on 4 vCPUs (AMD EPYC)."]}